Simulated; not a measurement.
{"formula": "Fr3Ag3As2", "space_group": "R-3m", "property": "refractive index and optical absorption", "method": {"name": "r²SCAN+rVV10 by independent particles, moved to HSE06's gap, without excitons, local fields, phonons or spin–orbit coupling", "program": "dft", "known_error": "In our tests on 54 crystals with direct gaps over 1.2 eV, it missed the refractive index measured below the gap by 3% on average, while Abbe numbers were about a quarter too high, and absorption near the edge was often only half the measured."}, "notes": ["The onsets share the error of HSE06's gap. In our tests on 80 compounds of Cu or Ag, HSE06 missed the measured gap by 0.35 eV on average, and was usually too narrow.", "Coordinates of k are in the reciprocal axes of the conventional cell.", "The remaining notes are on the crystal's structure and ground state.", "Nearly all the compounds of Fr from which the hull is built are copies of like elements' compounds, so a missing competing phase is likelier than usual.", "The gap in r²SCAN+rVV10 is typically 20 to 30% too narrow, by our tests."], "caution": "Some of these results are doubtful; see the notes after them.", "values": {"refractive_index_at_long_wavelengths": 2.68, "electronic_permittivity": 7.2, "refractive_index_at_589_nm": 3.28, "refractive_index_at_589_nm_by_polarisation": {"across c": 3.31, "along c": 3.21}, "birefringence_at_long_wavelengths": 0.026, "birefringence_at_589_nm": 0.102, "abbe_number": null, "onset_of_direct_absorption_at_1_per_μm_eV": 2.03, "onset_above_band_gap_eV": 0.07, "onset_of_direct_absorption_at_10_per_μm_eV": 2.47, "direct_absorption_at_589_nm_per_μm": 1.7, "efficiency_of_an_ideal_solar_cell_0.5_μm_thick_by_direct_absorption_percent": 20.6}, "structure": {"cell": {"a": 6.483, "c": 22.163}, "sites": [["Fr", "3a", 0, 0, 0], ["Fr", "6c", 0, 0, 0.4091], ["Ag", "9d", 0.5, 0, 0.5], ["As", "6c", 0, 0, 0.2439]], "relaxed_in": "r²SCAN+rVV10", "starting_structure": "a guess, made by putting other elements into another crystal's structure, with its cell estimated from like compounds, by learned potentials and a fit to DFT's volumes"}, "ground_state": {"method": "r²SCAN+rVV10", "program": "dft", "energy_above_hull_meV_per_atom": 0, "magnetic_order": "none"}, "notes_on_the_results": {"notes": ["Every transition is moved up by 0.32 eV, which makes the least direct gap 1.99 eV, as in HSE06. The band gap in HSE06 is 1.95 eV, and without phonons nothing is absorbed between the two.", "The transition across r²SCAN+rVV10's least direct gap, at the zone-boundary point k = (0, 0.5, 1), is allowed: its Kane energy 2|p|²/m is 1.06 eV, as a mean over polarisations (1.0 across c and 1.1 along c).", "The polarisations' onsets lie close together: their spread, from where one reaches 1 per μm to where all do, is 0.01 eV.", "Up to 9 eV, the mean ε₂, smoothed by 0.1 eV, has peaks of 9.3 at 2.8 eV, 10 at 3.3 eV, 10 at 4.2 eV and 3.9 at 6.0 eV.", "Light of 589 nm lies above the direct gap, so the index there is the real part of a complex one, which we haven't tested and which can change fast with the wavelength. The mean index rises by 0.8398 from 656 to 486 nm, for an Abbe number of 2.7, which doesn't count, since the crystal absorbs at or near those wavelengths.", "Sunlight (AM1.5G) offers 15.6 mA/cm² above the band gap of 1.95 eV, of which a film 500 nm thick on a mirror, with no reflection at its front, absorbs 13.6. With only the radiative loss of a perfect absorber with that gap, a film's efficiency would be 20.6%."]}, "run_times": {"this_property": ["HSE06 single point with band energies (8 atoms, 36 k-points, bands at 3 k-points): 16 s on 32 vCPUs (Intel Xeon).", "r²SCAN+rVV10 single point with independent-particle optics, 2 runs (8 atoms, 108 k-points): 60 s (1 k-point for the optics, 17 empty bands) and 23 min (47 empty bands, k·p interpolation between the k-points) on 4 vCPUs (Intel Xeon).", "Together these used 1.8 vCPU-hours."]}}